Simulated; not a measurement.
{"formula": "LaSc3Fe", "space_group": "Pm-3m", "property": "altermagnetism and spin splitting", "method": {"name": "r²SCAN", "program": "dft", "known_error": "Its classing of a given order agreed with a second analysis for all 137 antiferromagnets in our tests, so it is as sure as the calculated order and structure."}, "notes": ["The remaining notes are on the crystal's structure and ground state.", "r²SCAN puts the magnetic metals Cr, Fe and Co too low in energy beside many of their compounds, so one that has been made can seem unstable, most of all where that element is among its competing phases.", "r²SCAN can give a metal moments that are too large, or that the real one lacks, and can choose the wrong order."], "structure": {"cell": {"a": 4.983}, "sites": [["La", "1a", 0, 0, 0], ["Sc", "3c", 0, 0.5, 0.5], ["Fe", "1b", 0.5, 0.5, 0.5]], "relaxed_in": "r²SCAN", "starting_structure": "a calculated one from the Alexandria database"}, "values": {"is_altermagnet": false, "largest_spin_moment_within_a_sphere_μB": 0.86}, "ground_state": {"method": "r²SCAN", "program": "dft", "energy_above_hull_meV_per_atom": 127, "magnetic_order": "antiferromagnetic"}, "notes_on_the_results": {"notes": ["In the calculated order, spins are opposed in 1/3 of the Fe–Fe pairs at 4.98 Å and in 2/3 at 7.05 Å. The real crystal's pattern can be another.", "It isn't an altermagnet, since a translation takes one spin's atoms to the other's, which makes the two spins' bands the same at every k-point. None of the orders that were searched is one."]}}